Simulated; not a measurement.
{"formula": "Sc2TaC3", "space_group": "C2/m", "property": "orbital make-up of the electronic states", "method": {"name": "r²SCAN, with Löwdin's projections of the states", "program": "our DFT code", "known_error": "In our tests on 61 crystals, our DFT code and VASP agreed within 0.05 eV on a centre and 1 point on a share nine times in ten, but another choice of orbitals often changes a share by 10 to 60% of itself, and typically moves a centre by 0.1 eV, or by 0.3 for an early metal's d and 0.7 for a metal's p."}, "notes": ["Our DFT code projects the states on free atoms' orbitals, made orthogonal by Löwdin's method, and our own script averages over energy, so counts and shares are approximate.", "A shell's centre is the mean energy of the middle 80% of its filled states, over all its element's atoms, and its marks are the means around their 10% and 90% points. Its count includes its share of the bonds, so a formally empty shell has one too.", "Energies are from the Fermi level, and states are counted down to −17 eV. A shell may have gaps between its marks, so its centre is a mean and needn't be a level. Weight in a distant band can pull a mark far out, and the centre too.", "Densities of states are of both spins, and are converged to about 5%, except beside narrow peaks and in dips. Those at the Fermi level are averaged over about 0.1 eV, so beside a steep edge they take in its tail.", "The rest of the states lies in shells that aren't named, such as most elements' outer s, or in no orbital, as between the atoms. Most metals' empty p shells aren't projected on, so their neighbours' counts and shares take in part of that weight.", "The d shell of Sc is wide enough to take in part of the neighbours' states, so its weight in the filled states and at the Fermi level can be too high.", "These states are calculated without spin–orbit coupling, which would split Ta 5d."], "structure": {"cell": {"a": 5.599, "b": 9.697, "c": 5.627, "beta": 109.47}, "sites": [["Sc", "2a", 0, 0, 0], ["Sc", "2d", 0, 0.5, 0.5], ["Sc", "4g", 0, 0.3344, 0], ["Ta", "4h", 0, 0.1675, 0.5], ["C", "4i", 0.2341, 0, 0.7382], ["C", "8j", 0.2485, 0.1727, 0.2642]], "relaxed_in": "r²SCAN", "starting_structure": "a calculated one from the Alexandria database"}, "values": {"filled_shells": {"Sc 3d": {"electrons_per_atom": 1.8, "centre_eV": null, "lower_mark_eV": null, "upper_mark_eV": -0.5}, "Ta 5d": {"electrons_per_atom": 3.5, "centre_eV": null, "lower_mark_eV": null, "upper_mark_eV": -1.4}, "C 2p": {"electrons_per_atom": 3.3, "centre_eV": -2.13, "lower_mark_eV": -4.0, "upper_mark_eV": -0.5}}, "states_at_the_fermi_level_per_eV_per_atom": 0.4, "mean_states_per_eV_per_atom_in_ranges_from_the_fermi_level": {"−1.5 to 0 eV": 0.58, "−0.3 to 0 eV": 0.48, "0 to 0.3 eV": 0.33, "0 to 1.5 eV": 0.16}, "shares_at_the_fermi_level_percent": {"C 2p": 68, "Sc 3d": 22, "Ta 5d": 7, "the rest": 3}, "states_at_the_fermi_level_per_eV_per_atom_of_its_element": {"Sc 3d": 0.27, "Ta 5d": 0.16, "C 2p": 0.54}}, "ground_state": {"method": "r²SCAN", "program": "our DFT code", "energy_above_hull_meV_per_atom": 69, "magnetic_order": "none"}, "notes_on_the_results": {"notes": ["Part of Sc 3d lies far down, among the s bands, which pull its lower mark down to −8.5 eV, and can pull its centre too, which comes out at −2.36 eV, so neither is given as a value.", "Part of Ta 5d lies far down, among the s bands, which pull its lower mark down to −9.8 eV, and can pull its centre too, which comes out at −3.53 eV, so neither is given as a value.", "Within 1.5 eV of the Fermi level the density of states, per eV and atom and averaged over about 0.1 eV, is highest (0.90) at the lower end of that range. Within 1.5 eV of the Fermi level it is lowest (0.11) at +0.75 eV."]}, "run_times": {"this_property": ["Our DFT code, r²SCAN single point with density of states (12 atoms, 448 k-points, 2,548-point k-mesh for the density of states): 29 s on 16 vCPUs (AMD EPYC)."]}}